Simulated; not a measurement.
{"material": "amorphous SiO₂/largely crystalline HfO₂ with an oxide layer of 75% Nb and 25% Be", "family": "dipole layers between amorphous silica and largely crystalline hafnia", "design": {"dopant": "Nb", "codopant": "Be", "share": 25}, "added_cations_1e14_per_cm2": {"Be": 1.81, "Nb": 5.44}, "method": "Learned potentials made this structure. NEP89 quenched the two films, and PET-MAD relaxed them, and then, with every mass set to 25 u, melted the middle of the stack at 5000 K, held it at 3200 K for 4.5 ps, cooled it to 1400 K in 9 ps and then to 100 K, and relaxed it. r²SCAN at 500 eV (PAW, Γ point, dipole correction) then relaxed it for up to 12 steps, towards 0.12 eV/Å. Atoms tagged 0 stayed where the potentials put them, and those tagged 2 moved as one body. The undoped stacks' and crystalline oxides' values were calculated beforehand in the DFT code, with the same PAW files. A threshold shift is the vacuum step of a blank, which is the same stack with a layer of HfO₂, less this stack's.", "check_against_measurements": "This method missed its check: for six elements, differences between mean shifts were 0.32 V off, where 0.25 was allowed and predicting no change gives 0.44. That supports a large change's direction, and not its size. The other quantities are unchecked. No measured shift was compared for Be. No measured shift was compared for Nb.", "limits": "There is no silicon channel, gate metal or fixed charge, and the layer was put at the interface by hand. The potentials have no explicit long-range electrostatics. PET-MAD's energies favour large dipoles more than r²SCAN's do, so it probably exaggerates differences between layers. The slab's free faces can set its gap. The melt's height is fixed by an assumed volume for each oxide, which the added thickness mostly repeats.", "note": "This is one small glass. Its step scatters from glass to glass by 0.6 to 1.2 V, depending on the layer, so only the mean of many is a prediction. A state's shares are as the DFT code divides it among the atoms, and another division would give other shares.", "zero_of_the_shifts": "The blank only adds HfO₂ to HfO₂, which should shift nothing, yet its vacuum step lies 0.26 ± 0.05 V from that of the stack with no layer, for an unknown cause. So the zero of these shifts is unsure by about that much, and those from the blank were mostly more negative than the measured ones. This layer's mean shift is negative from the blank and positive from the stack with no layer, so the calculation doesn't show which way it moves a threshold.", "threshold_shift_of_all_cells_V": {"mean": -0.161, "standard_error": 0.064, "cells": 128, "mean_from_the_stack_with_no_layer": 0.104}, "r2SCAN": {"vacuum_step_hafnia_less_silica_eV": -1.401, "slab_gap_eV": 3.355, "highest_filled_state_shares": {"O": 0.95, "Si": 0.0, "Hf": 0.05, "Nb": 0.0, "Be": 0.0}, "lowest_empty_state_shares": {"O": 0.33, "Si": 0.01, "Hf": 0.03, "Nb": 0.63, "Be": 0.0}, "threshold_shift_V": 0.403, "largest_force_left_eV_per_angstrom": 0.112, "dopants": {"Be": {"effective_coordination_number": 2.94, "oxygen_bond_angstrom": 1.574, "share_of_its_oxygens_on_Si": 0.33, "share_of_its_oxygens_on_Hf": 0.5}, "Nb": {"effective_coordination_number": 4.84, "oxygen_bond_angstrom": 1.944, "share_of_its_oxygens_on_Si": 0.34, "share_of_its_oxygens_on_Hf": 0.62}}, "Si_O_Si_bridges": 41, "oxygens_on_one_Si": 14, "O_O_bonds": 0}, "structure_from_the_learned_potentials": {"cell_angstrom": [10.5, 10.5, 29.0], "elements": "O O Si Si Si Si O Si O O O Si O O O O O O O O Si Si Si Si O O O O O O O Si O O O O O O Si O Si O O O Si Si Si Si O O Si Si Si O O O Si O O O O O O Si Si Si O O O O O O Hf O O O Hf O Hf O O Hf Hf O Hf O O O O Hf O Hf Hf O O O O O O O O O O O O O O O O Hf O O Hf Hf O Hf O O O O Hf Hf Hf O Hf Hf Hf Hf O O O O O O Hf O O O O Hf Hf O O Hf O O O O Nb O Be Nb Nb O Be O O O Nb O O O Nb O O Nb O O O", "tags": "0100001111100111010100100100001000100110110110111110111110110001001100001121112222212221222111221122212121111112122221121212122112112221121121211111111111111111111111111", "positions_angstrom": [[1.488, 1.186, 6.85], [3.832, 1.473, 9.98], [5.208, 3.607, 6.194], [2.001, 6.512, 8.415], [0.108, 1.765, 7.545], [2.524, 10.424, 6.624], [8.735, 2.499, 10.758], [10.221, 0.33, 13.476], [4.928, 2.216, 12.488], [9.168, 7.583, 15.479], [9.775, 1.31, 14.681], [10.142, 4.735, 7.844], [2.964, 9.984, 8.143], [6.987, 9.273, 10.835], [4.557, 9.476, 10.068], [2.875, 0.466, 12.114], [0.076, 7.246, 5.051], [7.073, 8.017, 14.367], [6.92, 10.474, 6.063], [1.942, 8.291, 12.182], [5.449, 0.636, 6.397], [6.545, 5.991, 6.336], [4.584, 5.898, 11.405], [3.738, 6.014, 6.059], [5.057, 3.62, 7.811], [6.702, 3.867, 9.806], [7.717, 6.801, 5.58], [5.443, 2.107, 5.717], [2.614, 6.814, 5.226], [1.752, 9.341, 5.692], [2.259, 7.23, 9.808], [5.653, 4.68, 8.874], [9.348, 0.839, 7.035], [1.266, 7.563, 7.419], [9.249, 10.331, 10.243], [9.539, 5.99, 7.024], [3.376, 6.123, 7.644], [5.33, 7.308, 11.342], [8.241, 3.952, 10.245], [9.103, 8.836, 6.166], [5.479, 8.92, 11.27], [0.2, 1.688, 9.205], [10.342, 3.314, 7.064], [9.256, 9.515, 13.418], [7.564, 3.994, 16.642], [9.23, 7.217, 5.98], [3.658, 1.8, 11.59], [8.68, 8.125, 13.981], [4.577, 5.258, 9.92], [9.096, 4.392, 8.975], [9.815, 1.301, 10.55], [4.172, 0.146, 9.022], [1.847, 6.925, 11.341], [8.464, 5.177, 11.276], [0.383, 6.262, 11.324], [3.022, 5.951, 11.896], [9.286, 6.566, 11.358], [7.96, 9.428, 8.26], [2.73, 3.115, 12.152], [8.914, 7.671, 10.195], [6.523, 4.466, 5.768], [3.907, 4.44, 5.631], [3.986, 0.092, 5.877], [8.257, 9.142, 9.844], [1.427, 7.761, 5.802], [8.323, 10.082, 6.833], [7.446, 3.775, 18.288], [5.23, 4.928, 12.539], [5.176, 6.732, 5.869], [1.083, 5.178, 8.455], [6.45, 5.825, 7.986], [5.37, 0.556, 8.016], [7.63, 7.01, 19.889], [1.247, 6.838, 15.786], [7.523, 4.259, 22.127], [8.958, 7.058, 12.844], [3.992, 1.852, 19.843], [0.617, 5.506, 18.323], [7.524, 8.04, 23.506], [0.529, 6.793, 21.925], [4.024, 4.264, 22.137], [5.774, 5.375, 22.41], [4.022, 8.042, 23.512], [9.329, 0.345, 20.223], [5.774, 0.131, 22.419], [0.524, 4.264, 22.136], [9.274, 1.494, 23.899], [9.25, 2.84, 19.985], [2.273, 1.498, 23.906], [4.024, 2.794, 23.53], [5.774, 1.496, 23.896], [0.419, 6.977, 19.71], [5.841, 9.918, 18.37], [5.575, 0.304, 16.45], [2.274, 9.191, 23.943], [2.274, 3.943, 23.949], [5.79, 6.09, 20.166], [7.603, 9.28, 16.972], [9.27, 3.939, 23.948], [0.527, 9.518, 22.126], [4.016, 1.545, 21.943], [2.294, 2.941, 20.133], [2.272, 6.748, 23.89], [2.379, 0.397, 20.337], [7.522, 1.541, 21.941], [5.549, 3.054, 20.057], [2.331, 5.564, 20.264], [9.396, 8.166, 20.131], [7.204, 8.856, 19.37], [3.956, 6.804, 19.729], [6.785, 5.305, 15.996], [4.012, 6.794, 21.926], [9.155, 9.604, 18.567], [0.526, 8.041, 23.511], [5.776, 9.187, 23.938], [2.274, 0.137, 22.424], [7.524, 9.514, 22.12], [3.718, 0.106, 14.799], [2.697, 8.718, 17.022], [4.022, 9.518, 22.126], [7.286, 2.153, 19.854], [0.524, 2.794, 23.531], [5.447, 9.422, 14.805], [9.275, 6.744, 23.878], [9.534, 4.235, 18.531], [9.274, 5.374, 22.41], [2.273, 5.381, 22.415], [0.533, 1.591, 19.84], [2.12, 8.087, 19.828], [5.777, 3.94, 23.949], [10.461, 1.066, 12.043], [0.622, 2.959, 18.262], [5.772, 6.747, 23.877], [0.526, 1.546, 21.944], [7.524, 2.792, 23.527], [4.438, 8.62, 19.099], [9.235, 5.601, 20.184], [9.272, 9.184, 23.936], [3.573, 2.885, 17.789], [3.116, 6.821, 15.922], [9.275, 0.131, 22.419], [7.169, 2.592, 15.926], [7.522, 6.787, 21.922], [2.246, 4.26, 18.595], [3.412, 5.171, 14.678], [7.938, 6.646, 17.913], [1.123, 10.153, 14.028], [0.75, 10.444, 18.562], [3.969, 3.821, 13.456], [3.683, 8.13, 14.412], [0.148, 1.123, 15.992], [7.717, 0.777, 16.105], [3.55, 1.505, 16.308], [7.363, 0.936, 18.248], [0.018, 7.446, 16.418], [7.134, 0.103, 14.521], [3.455, 5.936, 17.895], [1.736, 1.366, 16.179], [7.214, 7.169, 16.286], [4.17, 2.723, 15.058], [3.823, 0.454, 18.196], [9.517, 0.525, 16.922], [2.439, 9.53, 18.606], [5.04, 9.499, 12.721], [10.404, 8.052, 17.862], [2.762, 9.573, 13.354], [5.467, 7.891, 16.384], [9.148, 4.262, 16.556], [5.707, 0.49, 20.179]]}, "structure_after_r2SCAN": {"cell_angstrom": [10.5, 10.5, 29.0], "elements": "O O Si Si Si Si O Si O O O Si O O O O O O O O Si Si Si Si O O O O O O O Si O O O O O O Si O Si O O O Si Si Si Si O O Si Si Si O O O Si O O O O O O Si Si Si O O O O O O Hf O O O Hf O Hf O O Hf Hf O Hf O O O O Hf O Hf Hf O O O O O O O O O O O O O O O O Hf O O Hf Hf O Hf O O O O Hf Hf Hf O Hf Hf Hf Hf O O O O O O Hf O O O O Hf Hf O O Hf O O O O Nb O Be Nb Nb O Be O O O Nb O O O Nb O O Nb O O O", "tags": "0100001111100111010100100100001000100110110110111110111110110001001100001121112222212221222111221122212121111112122221121212122112112221121121211111111111111111111111111", "positions_angstrom": [[1.488, 1.186, 6.85], [3.807, 1.477, 9.932], [5.208, 3.607, 6.194], [2.001, 6.512, 8.415], [0.108, 1.765, 7.545], [2.524, 10.424, 6.624], [8.693, 2.446, 10.693], [10.216, 0.398, 13.359], [4.843, 2.242, 12.435], [9.152, 7.72, 15.299], [9.738, 1.435, 14.492], [10.142, 4.735, 7.844], [2.964, 9.984, 8.143], [7.043, 9.245, 10.826], [4.596, 9.454, 10.007], [2.791, 0.494, 12.026], [0.076, 7.246, 5.051], [7.047, 8.128, 14.161], [6.92, 10.474, 6.063], [1.87, 8.282, 12.147], [5.449, 0.636, 6.397], [6.545, 5.991, 6.336], [4.598, 5.936, 11.373], [3.738, 6.014, 6.059], [5.057, 3.62, 7.811], [6.686, 3.868, 9.816], [7.717, 6.801, 5.58], [5.443, 2.107, 5.717], [2.614, 6.814, 5.226], [1.752, 9.341, 5.692], [2.271, 7.241, 9.798], [5.653, 4.68, 8.874], [9.348, 0.839, 7.035], [1.266, 7.563, 7.419], [9.316, 10.284, 10.221], [9.539, 5.99, 7.024], [3.376, 6.123, 7.644], [5.346, 7.338, 11.346], [8.232, 3.925, 10.229], [9.103, 8.836, 6.166], [5.514, 8.941, 11.219], [0.215, 1.698, 9.185], [10.342, 3.314, 7.064], [9.219, 9.617, 13.236], [7.532, 4.144, 16.37], [9.23, 7.217, 5.98], [3.587, 1.831, 11.523], [8.655, 8.23, 13.804], [4.578, 5.294, 9.895], [9.085, 4.389, 8.966], [9.816, 1.287, 10.493], [4.172, 0.146, 9.022], [1.834, 6.913, 11.316], [8.481, 5.139, 11.271], [0.392, 6.21, 11.278], [3.034, 5.961, 11.868], [9.301, 6.532, 11.284], [7.96, 9.428, 8.26], [2.664, 3.16, 12.003], [8.939, 7.62, 10.101], [6.523, 4.466, 5.768], [3.907, 4.44, 5.631], [3.986, 0.092, 5.877], [8.299, 9.114, 9.818], [1.427, 7.761, 5.802], [8.323, 10.082, 6.833], [7.418, 3.906, 18.01], [5.24, 4.95, 12.49], [5.176, 6.732, 5.869], [1.083, 5.178, 8.455], [6.45, 5.825, 7.986], [5.37, 0.556, 8.016], [7.602, 7.142, 19.635], [1.221, 6.98, 15.52], [7.492, 4.421, 21.862], [8.967, 7.12, 12.726], [3.962, 2.002, 19.584], [0.586, 5.661, 18.056], [7.493, 8.202, 23.24], [0.498, 6.955, 21.659], [3.993, 4.426, 21.871], [5.743, 5.537, 22.145], [3.991, 8.204, 23.246], [9.276, 0.508, 19.959], [5.743, 0.293, 22.153], [0.493, 4.425, 21.871], [9.242, 1.656, 23.633], [9.225, 3.002, 19.71], [2.242, 1.66, 23.641], [3.992, 2.956, 23.264], [5.743, 1.658, 23.631], [0.393, 7.116, 19.461], [5.812, 10.047, 18.135], [5.566, 0.458, 16.223], [2.243, 9.353, 23.677], [2.243, 4.105, 23.684], [5.76, 6.24, 19.903], [7.596, 9.41, 16.74], [9.239, 4.101, 23.682], [0.496, 9.679, 21.861], [3.985, 1.707, 21.678], [2.25, 3.095, 19.895], [2.241, 6.91, 23.624], [2.358, 0.544, 20.074], [7.491, 1.703, 21.676], [5.53, 3.191, 19.802], [2.295, 5.714, 20.004], [9.368, 8.309, 19.875], [7.17, 8.98, 19.123], [3.931, 6.952, 19.483], [6.74, 5.464, 15.763], [3.981, 6.955, 21.66], [9.13, 9.742, 18.33], [0.495, 8.203, 23.246], [5.745, 9.349, 23.672], [2.243, 0.299, 22.158], [7.493, 9.676, 21.854], [3.644, 0.16, 14.684], [2.678, 8.816, 16.807], [3.991, 9.68, 21.861], [7.265, 2.294, 19.594], [0.493, 2.956, 23.265], [5.447, 9.552, 14.636], [9.244, 6.906, 23.613], [9.502, 4.395, 18.253], [9.243, 5.536, 22.145], [2.242, 5.543, 22.15], [0.495, 1.76, 19.577], [2.09, 8.232, 19.604], [5.746, 4.102, 23.683], [10.528, 1.124, 11.947], [0.591, 3.114, 17.992], [5.741, 6.908, 23.611], [0.494, 1.708, 21.678], [7.493, 2.954, 23.261], [4.398, 8.765, 18.876], [9.212, 5.746, 19.928], [9.242, 9.346, 23.671], [3.543, 3.005, 17.597], [3.08, 6.912, 15.718], [9.244, 0.293, 22.154], [7.144, 2.748, 15.645], [7.491, 6.949, 21.657], [2.211, 4.398, 18.351], [3.311, 5.209, 14.557], [7.99, 6.75, 17.678], [1.06, 10.175, 13.979], [0.718, 10.61, 18.329], [3.895, 3.891, 13.318], [3.714, 8.195, 14.237], [0.107, 1.303, 15.812], [7.691, 0.944, 15.875], [3.503, 1.597, 16.112], [7.314, 1.08, 17.99], [0.017, 7.585, 16.201], [7.128, 0.218, 14.308], [3.426, 6.064, 17.662], [1.685, 1.541, 15.96], [7.206, 7.31, 16.086], [4.17, 2.825, 14.916], [3.789, 0.572, 17.949], [9.473, 0.71, 16.73], [2.384, 9.655, 18.372], [5.021, 9.615, 12.598], [10.437, 8.226, 17.625], [2.697, 9.61, 13.262], [5.468, 8.041, 16.222], [9.115, 4.422, 16.272], [5.675, 0.63, 19.923]]}, "run_times": ["melt and quench of 2 cells with the learned potential PET-MAD, 64 runs (169 atoms): 3,645 to 6,798 s each on 4 vCPUs (AMD EPYC).", "r²SCAN relaxation, 128 runs (169 atoms): 113 to 1,267 s each on 16 vCPUs (AMD EPYC, Intel Xeon).", "HSE06 single point, 4 runs (169 atoms): 490 to 841 s each on 16 vCPUs (AMD EPYC, Intel Xeon)."]}